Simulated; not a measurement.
{"formula": "KI2", "space_group": "C2/m", "property": "spin–orbit splittings at the band edges", "method": {"name": "r²SCAN with spin–orbit coupling", "program": "dft", "known_error": "In our tests on 11 semiconductors with no atom heavier than tellurium, r²SCAN's split-off energies were typically 5% under the measured ones (in Carrier and Wei, arXiv:cond-mat/0403409), while its gaps are usually too narrow, and its spin splittings have had only one test against measurement (Sakano et al., arXiv:1205.3005)."}, "notes": ["The bands, and so the gap, were made self-consistent with spin–orbit coupling, with no atom moved.", "The crystal has an inversion, which with time reversal keeps every level twofold, so no band's spins are split.", "Coordinates of k are in the reciprocal axes of the conventional cell.", "The remaining notes are on the crystal's structure and ground state.", "The gap of a halide in r²SCAN+rVV10 is typically 25 to 35% too narrow, by our tests.", "With spin–orbit coupling a gap in r²SCAN+rVV10 is usually too narrow, so it needn't be nearer the real one than the gap without."], "values": {"r²SCAN_gap_without_the_coupling_eV": 1.98, "r²SCAN_gap_with_the_coupling_eV": 1.8, "valence_top_at": "zone-boundary point k = (1, 0, 0)", "conduction_bottom_at": "zone-boundary point k = (0, 0, 0.5)", "valence_spin_splitting_meV": 0, "valence_spin_splitting_coefficient_α_eV_Å": 0, "conduction_spin_splitting_meV": 0, "conduction_spin_splitting_coefficient_α_eV_Å": 0}, "structure": {"cell": {"a": 23.361, "b": 4.81, "c": 4.922, "beta": 96.03}, "sites": [["K", "4i", 0.1599, 0, 0.1888], ["I", "4i", 0.3138, 0, 0.304], ["I", "4i", 0.4458, 0, 0.103]], "relaxed_in": "r²SCAN+rVV10", "starting_structure": "a guess, made by putting other elements into another crystal's structure, and relaxing or resizing it with learned potentials"}, "ground_state": {"method": "r²SCAN+rVV10", "program": "dft", "energy_above_hull_meV_per_atom": 27, "magnetic_order": "none"}, "notes_on_the_results": {"notes": ["Without the coupling, neither edge is a threefold level that lies clear of the other bands, so no split-off energy is given."]}, "run_times": {"this_property": ["r²SCAN single point, 2 runs (6 atoms): 7 s (35 k-points) and 12 s (160 k-points) on 4 vCPUs.", "r²SCAN single point with band energies, 2 runs (6 atoms, 35 k-points): 8 s (bands at 37 k-points) and 18 s (bands at 77 k-points) on 4 vCPUs.", "r²SCAN+SOC single point with band energies (6 atoms, 35 k-points, with a search for the band edges over many further k-points): 11 s on 16 vCPUs (AMD EPYC).", "Together these used 5.9 vCPU-minutes."]}}